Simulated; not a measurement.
{"formula": "FeNi2Zn", "space_group": "P4/mmm", "property": "magnetic ground state among collinear orders", "method": {"name": "r²SCAN", "program": "dft", "known_error": "On metals of V to Ni other than oxides and halides in our tests, it told rightly whether a magnet has a net moment or is an antiferromagnet in 82 of 96, made strong magnets' net moments 14% too large on average, and gave moments to 13 of 22 that have no magnetic order. Its competing phases and elements may have used any of our builds. Put on one zero, their energies agreed within 0.13 meV per atom in nine of ten, but about one magnetic run in fifty ended in another state."}, "notes": ["The moments are spins alone, and a site's is that within a sphere whose radius is about 0.4 of its atom's shortest bond.", "Moments that are too large can reverse the polarisation's sign, as they do in iron.", "r²SCAN puts the magnetic metals Cr, Fe and Co too low in energy beside many of their compounds, so one that has been made can seem unstable, most of all where that element is among its competing phases.", "In our tests r²SCAN made most magnetic metals' net moments too large, a few by over half. A weak moment can be several times too large, and even a large one may not be real."], "caution": "Some of these results are doubtful; see the notes after them.", "values": {"magnetic_order": "ferromagnetic", "kind_of_order_is_decided_in_this_method": false, "net_moment_μB_per_formula_unit": 3.87, "magnetisation_T": 0.99, "site_moments_μB": {"Fe": 3.05, "Ni": 0.53, "Zn": -0.03}, "spin_polarisation_at_fermi_level_percent": -43, "list_of_orders": [{"order": "parallel spins", "energy_meV_per_magnetic_atom": 0}, {"order": "spins opposed in none of the Fe–Fe pairs at 2.59 Å and half at 6.80 Å", "energy_meV_per_magnetic_atom": 1.5}, {"order": "spins opposed in none of the Fe–Fe pairs at 2.59 Å and all at 6.80 Å", "energy_meV_per_magnetic_atom": 5.0}, {"order": "spins opposed in 1/4 of the Fe–Fe pairs at 2.59 Å and none at 6.80 Å", "energy_meV_per_magnetic_atom": 54}, {"order": "spins opposed in all of the Fe–Fe pairs at 2.59 Å and all at 6.80 Å", "energy_meV_per_magnetic_atom": 80}]}, "structure": {"cell": {"a": 2.596, "c": 6.784}, "sites": [["Fe", "1a", 0, 0, 0], ["Ni", "2h", 0.5, 0.5, 0.2468], ["Zn", "1b", 0, 0, 0.5]], "relaxed_in": "r²SCAN", "starting_structure": "a calculated one from the Alexandria database"}, "ground_state": {"method": "r²SCAN", "program": "dft", "energy_above_hull_meV_per_atom": 27}, "notes_on_the_results": {"notes": ["By their coarse meshes of k-points, the list's energies can be several meV off.", "The polarisation is averaged over about 0.1 eV, and is negative since it favours the minority spin.", "The magnetic order is undecided, since the lowest states are too close to rank with confidence. One of them has opposed spins and no net moment, and the values are for another.", "This is the lowest state found from 12 collinear starts. The list's distances and energies, per Fe or Ni atom, are from rougher runs with fewer k-points, on the structure relaxed from parallel spins. With the two compared states relaxed and with the full k-points, the best other state of short period (spins opposed in none of the pairs at 2.59 Å and all at 6.80 Å) lies 3.3 meV per Fe or Ni atom higher. An order that turns over less often, as with two layers up and two down, or unevenly, as with one spin in four, lies closer to parallel spins, at +1.2 meV per Fe or Ni atom with the full k-points, but isn't counted as the best other state. The list leaves out further states, from +86 up."]}}